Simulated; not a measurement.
{"formula": "Ag2Al", "space_group": "Pnma", "property": "orbital make-up of the electronic states", "method": {"name": "r²SCAN, with Löwdin's projections of the states", "program": "our DFT code", "known_error": "In our tests on 61 crystals, our DFT code and VASP agreed within 0.05 eV on a centre and 1 point on a share nine times in ten, but another choice of orbitals often changes a share by 10 to 60% of itself, and typically moves a centre by 0.1 eV, or by 0.3 for an early metal's d and 0.7 for a metal's p."}, "notes": ["Our DFT code projects the states on free atoms' orbitals, made orthogonal by Löwdin's method, and our own script averages over energy, so counts and shares are approximate.", "A shell's centre is the mean energy of the middle 80% of its filled states, over all its element's atoms, and its marks are the means around their 10% and 90% points. Its count includes its share of the bonds, so a formally empty shell has one too.", "Energies are from the Fermi level, and states are counted down to −12 eV, or −17 for Al 3p. A shell may have gaps between its marks, so its centre is a mean and needn't be a level. Weight in a distant band can pull a mark far out, and the centre too.", "Densities of states are of both spins, and are converged to about 5%, except beside narrow peaks and in dips. Those at the Fermi level are averaged over about 0.1 eV, so beside a steep edge they take in its tail.", "The rest of the states lies in shells that aren't named, such as most elements' outer s, or in no orbital, as between the atoms. Most metals' empty p shells aren't projected on, so their neighbours' counts and shares take in part of that weight."], "values": {"filled_shells": {"Ag 4d": {"electrons_per_atom": 9.8, "centre_eV": -5.56, "lower_mark_eV": -6.8, "upper_mark_eV": -4.2}, "Al 3p": {"electrons_per_atom": 2.6, "centre_eV": -3.73, "lower_mark_eV": -7.4, "upper_mark_eV": -0.6}}, "states_at_the_fermi_level_per_eV_per_atom": 0.25, "mean_states_per_eV_per_atom_in_ranges_from_the_fermi_level": {"−1.5 to 0 eV": 0.29, "−0.3 to 0 eV": 0.25, "0 to 0.3 eV": 0.25, "0 to 1.5 eV": 0.26}, "shares_at_the_fermi_level_percent": {"Al 3p": 54, "Ag 4d": 12, "the rest": 33}, "states_at_the_fermi_level_per_eV_per_atom_of_its_element": {"Ag 4d": 0.047, "Al 3p": 0.4}}, "structure": {"cell": {"a": 5.671, "b": 4.103, "c": 8.483}, "sites": [["Ag", "4c", 0.1079, 0.25, 0.2382], ["Ag", "4c", 0.1363, 0.25, 0.5786], ["Al", "4c", 0.1361, 0.25, 0.9136]], "relaxed_in": "r²SCAN", "starting_structure": "a calculated one from the Alexandria database"}, "ground_state": {"method": "r²SCAN", "program": "our DFT code", "energy_above_hull_meV_per_atom": 20, "magnetic_order": "none"}, "notes_on_the_results": {"notes": ["Within 1.5 eV of the Fermi level the density of states, per eV and atom and averaged over about 0.1 eV, is highest (0.33) at +1.40 eV. Within 1.5 eV of the Fermi level it is lowest (0.20) at +1.05 eV.", "The remaining notes are on the crystal's structure and ground state.", "Another structure of this formula, one built by analogy with a form of Ag₂Ga, in space group P-62m, lies 18 meV per atom below the crystal."]}, "run_times": {"this_property": ["Our DFT code, r²SCAN single point with density of states (12 atoms, 270 k-points, 1,536-point k-mesh for the density of states): 15 s on 16 vCPUs (AMD EPYC)."]}}